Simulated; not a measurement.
{"formula": "Sc5Mg2Ag2Zn", "space_group": "P4/mbm", "property": "optical response and colour of a metal", "method": {"name": "r²SCAN", "program": "dft", "known_error": "In our tests on 21 metals, its reflectance near 633 nm missed the measured one by 4 percentage points in the median, but by 19 to 28 in copper, TiN and AuAl₂, and in an earlier test by 38 in VN."}, "notes": ["The spectrum is that of independent particles, without local fields or spin–orbit coupling. The free electrons' damping isn't calculated, but taken as 0.1 eV. The transitions between bands are smeared by 0.1 eV, and their lifetimes, which would smooth peaks and dips, are left out.", "A reflectance is a flat surface's at normal incidence, and the colour is that of its mirror reflection in daylight. They and ε are means over polarisations. The film is free-standing and has that mean ε, and the sunlight is AM1.5G. The sphere is far smaller than the wavelength, and a value for a range is a mean over photon energy.", "r²SCAN puts the filled d bands of Ag too high, so any transitions from them begin too low, in a true metal by some tenths of an eV.", "The lowest plasmon is taken as the first energy at which ε₁ rises through zero with an ε₂ under 2, or under 5 if that zero is sharp. The strongest peak of energy loss can lie far higher. Over 8 eV ε₁ often grazes zero, so the plasmon can be many eV wide, and another zero could have counted. Its energy hasn't been tested against measurement."], "values": {"unscreened_plasma_energy_of_free_electrons_eV": 2.79, "least_unscreened_plasma_energy_over_polarisations_eV": 2.43, "polarisation_of_plasmon_and_onset": "along c", "lowest_plasmon_eV": 11.85, "interband_onset_eV": null, "reflectance_percent": {"450 nm": 52, "550 nm": 56, "633 nm": 57, "650 nm": 57}, "permittivity_at_633_nm": {"ε1": -4.9, "ε2": 16}, "interband_ε2": {"0.5 eV": 72, "0.75 eV": 43, "1 eV": 40, "1.25 eV": 28, "1.5 eV": 21, "2 eV": 16, "3 eV": 8.0, "5 eV": 11}, "plasmonic_quality_−ε1/ε2_at_633_nm": 0.31, "colour_CIELAB": {"L*": 80, "a*": -1, "b*": 4, "C*": 4}, "sunlight_absorbed_by_an_opaque_piece_percent": 40, "daylight_through_a_10_nm_film_percent": 31, "width_of_hyperbolic_range_eV": 0.0, "absorption_of_a_small_sphere_in_water_um2_per_um3": {"400 to 700 nm": 24, "700 to 1350 nm": 5.9}, "mean_interband_ε2_from_800_to_2500_nm": 37}, "structure": {"cell": {"a": 11.442, "c": 3.38}, "sites": [["Sc", "2c", 0, 0.5, 0.5], ["Sc", "8j", 0.0469, 0.1928, 0.5], ["Mg", "4g", 0.18, 0.68, 0], ["Ag", "4g", 0.3664, 0.8664, 0], ["Zn", "2a", 0, 0, 0]], "relaxed_in": "r²SCAN", "starting_structure": "a calculated one from the Alexandria database"}, "ground_state": {"method": "r²SCAN", "program": "dft", "energy_above_hull_meV_per_atom": 88, "magnetic_order": "none"}, "notes_on_the_results": {"notes": ["The free electrons' plasma energy is 2.79 eV (2.4 across c and 3.4 along c). The plasmon is given for light polarised along c, where the crystal conducts best. That polarisation's ε₁ first rises through zero at 4.08 eV, but with an ε₂ of 4.6 that is too damped to count as a plasmon. With such a loss a zero counts only if its width is under a fifth of its energy, and this one's width is 1.36 eV. The lowest zero that is sharp, or has little loss, is the plasmon at 11.85 eV.", "Up to 8 eV, the mean ε₂ of the transitions between bands has a local peak of 11 at 5.0 eV. For light polarised along c, the ε₂ of the transitions between bands is already over 1 at 0.3 eV, the lowest energy that is looked at, so no onset is given. A clear window, in which it stays under 1 just above the plasmon, is looked for only where the plasmon lies under 5 eV.", "At 633 nm, depending on the polarisation, it reflects 60% across c and 51% along c, a contrast of 9 points.", "Between 0.5 and 5 eV, a small sphere of it in water absorbs with its most prominent peak at 3.64 eV, where its cross-section for each volume is 63 μm² per μm³ and ε is −2.8 + 5.0i for the polarisation that absorbs most. The sphere's plasmon needs ε₁ near −3.5 and a small ε₂.", "From 4.62 eV to 4.95 eV, ε₁ is negative for one polarisation and positive for another, and that is the widest of several such stretches. But to count as hyperbolic it has to be larger in size than ε₂ in both, and no such range is 0.05 eV wide. Within that stretch it comes nearest at 4.87 eV, where ε is 1.9 + 11i across c and −1.4 + 8.2i along c."]}, "run_times": {"this_property": ["r²SCAN single point with independent-particle optics (20 atoms, 144 k-points, 72-point k-mesh for the optics, 303 bands, k·p interpolation between the k-points): 5.9 min on 4 vCPUs (Intel Xeon)."]}}